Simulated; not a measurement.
{"formula": "Mo3Al2C", "space_group": "P4_132", "property": "electric field gradients and quadrupole couplings", "method": {"name": "r²SCAN", "program": "dft", "known_error": "In our tests on 74 crystals, 83 quadrupole couplings of various elements lay typically 10% from the measured ones, and within 25% four times in five, though small ones can be far off."}, "notes": ["The gradients are for atoms at rest. Vzz is the tensor's principal value of largest size. A coupling is the size of eQVzz/h, for the isotope's tabulated quadrupole moment Q (Stone, IAEA, INDC(NDS)-0833, 2021)."], "caution": "Some of these results are doubtful; see the notes after them.", "structure": {"cell": {"a": 6.853}, "sites": [["Mo", "12d", 0.125, 0.2015, 0.4515], ["Al", "8c", 0.0668, 0.0668, 0.0668], ["C", "4a", 0.375, 0.375, 0.375]], "relaxed_in": "r²SCAN", "starting_structure": "a calculated one from the Materials Project"}, "values": {"sites": {"Mo": {"Vzz_1e21_V_per_m2": -12.7, "asymmetry": 0.87, "isotope": "95Mo", "quadrupole_coupling_size_MHz": 6.75, "highest_NQR_line_MHz": 1.82}, "Al": {"Vzz_1e21_V_per_m2": -0.79, "asymmetry": 0.0, "Vzz_axis": "along ⟨111⟩", "isotope": "27Al", "quadrupole_coupling_size_MHz": 2.81, "highest_NQR_line_MHz": 0.842}, "C": {"Vzz_1e21_V_per_m2": -0.86, "asymmetry": 0.0}}}, "ground_state": {"method": "r²SCAN", "program": "dft", "energy_above_hull_meV_per_atom": 61, "magnetic_order": "none"}, "notes_on_the_results": {"notes": ["By Löwdin's projections, Al's p orbital along the axis of Vzz holds 0.83 electrons, and the two across it 0.76 each on average. These counts move charge from anions to cations, so they compare only between sites with like neighbours, and to about 0.03 electron. So small an imbalance says little about the gradient.", "At Mo and C, a coarser mesh of k-points may change the gradient by up to a quarter, or by 0.04 × 10²¹ V/m² where it is small.", "Where the asymmetry is near 1, Vzz's sign and axis say little."]}, "run_times": {"this_property": ["r²SCAN single point with electric field gradients (24 atoms, 686 k-points): 15 s on 16 vCPUs (AMD EPYC).", "r²SCAN single point with electric field gradients (24 atoms, 250 k-points): 17 s on 4 vCPUs (AMD EPYC).", "r²SCAN single point (24 atoms, 250 k-points): 25 s on 4 vCPUs (AMD EPYC).", "Together these used 6.8 vCPU-minutes."]}}